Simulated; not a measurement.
{"formula": "Na2TiGeO5", "space_group": "P4/nmm", "property": "spin–orbit splittings at the band edges", "method": {"name": "r²SCAN with spin–orbit coupling", "program": "dft", "known_error": "In our tests on 11 semiconductors with no atom heavier than tellurium, r²SCAN's split-off energies were typically 5% under the measured ones (in Carrier and Wei, arXiv:cond-mat/0403409), while its gaps are usually too narrow, and its spin splittings have had only one test against measurement (Sakano et al., arXiv:1205.3005)."}, "notes": ["The bands, and so the gap, were made self-consistent with spin–orbit coupling, with no atom moved.", "The crystal has an inversion, which with time reversal keeps every level twofold, so no band's spins are split.", "The remaining notes are on the crystal's structure and ground state.", "In a wide-gap oxide of Ti, V, Nb, Ta, Mo or W, the gap in r²SCAN is typically 0 to 15% below the measured edge of absorption, by our tests."], "values": {"r²SCAN_gap_without_the_coupling_eV": 3.86, "r²SCAN_gap_with_the_coupling_eV": 3.86, "valence_top_at": "Z", "conduction_bottom_at": "M", "valence_spin_splitting_meV": 0, "valence_spin_splitting_coefficient_α_eV_Å": 0, "conduction_spin_splitting_meV": 0, "conduction_spin_splitting_coefficient_α_eV_Å": 0}, "structure": {"origin_choice": 2, "cell": {"a": 6.643, "c": 5.139}, "sites": [["Na", "4d", 0, 0, 0], ["Ti", "2c", 0.25, 0.25, 0.4272], ["Ge", "2b", 0.75, 0.25, 0.5], ["O", "2c", 0.25, 0.25, 0.7591], ["O", "8i", 0.25, 0.534, 0.3047]], "relaxed_in": "r²SCAN", "starting_structure": "a measured one from the Crystallography Open Database"}, "ground_state": {"method": "r²SCAN", "program": "dft", "energy_above_hull_meV_per_atom": 0, "magnetic_order": "none"}, "notes_on_the_results": {"notes": ["Without the coupling, neither edge is a threefold level that lies clear of the other bands, so no split-off energy is given."]}, "run_times": {"this_property": ["r²SCAN+SOC single point with band energies (18 atoms, 48 k-points, with a search for the band edges over many further k-points): 13 s on 16 vCPUs (AMD EPYC)."]}}